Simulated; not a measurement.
{"formula": "Sc8Co2Ag", "space_group": "Imm2", "property": "magnetic moments under pressure", "method": {"name": "r²SCAN, from cells of slightly less and more volume with the shape and atoms relaxed, at 0 K", "program": "dft", "known_error": "In our tests of r²SCAN on three strongly magnetic metals, the net moment's fall with pressure was within 12% of the measured one in two of them, but three times too small in YFe₂, and in 29 crystals whose d ln m/d ln V was 1 or more, another meta-GGA found no magnetic order in half, and typically differed by a factor of two in the rest."}, "notes": ["The remaining notes are on the crystal's structure and ground state.", "r²SCAN puts the magnetic metals Cr, Fe and Co too low in energy beside many of their compounds, so one that has been made can seem unstable, most of all where that element is among its competing phases.", "r²SCAN can give a metal moments that are too large, or that the real one lacks, and can choose the wrong order."], "structure": {"cell": {"a": 4.819, "b": 14.584, "c": 6.339}, "sites": [["Sc", "2a", 0, 0, 0], ["Sc", "2b", 0, 0.5, 0.2179], ["Sc", "4d", 0, 0.1629, 0.6231], ["Sc", "4d", 0, 0.2105, 0.089], ["Sc", "4d", 0, 0.3879, 0.7689], ["Co", "4d", 0, 0.3291, 0.3931], ["Ag", "2a", 0, 0, 0.4209]], "relaxed_in": "r²SCAN", "starting_structure": "a calculated one from the Alexandria database"}, "values": {"log_moment_slope_with_log_volume": 4.21, "hydrostatic_bulk_modulus_GPa": 69.7}, "ground_state": {"method": "r²SCAN", "program": "dft", "energy_above_hull_meV_per_atom": 30, "magnetic_order": "antiferromagnetic"}, "notes_on_the_results": {"notes": ["With 2% less and more volume (steps of 0.02 in ln V), and the shape and atoms relaxed, in the same magnetic order, the pressure changes by +1.44 and −1.35 GPa, which is a bulk modulus of 69.7 GPa. Each 1% of volume changes a by 0.32%, b by 0.37% and c by 0.30%.", "The integral of the spin density's size, which is 0.34 μB per atom, changes by −8.97% when squeezed and by +7.89% when stretched, so d ln m/d ln V is 4.21."]}, "run_times": {"this_property": ["r²SCAN relaxation in a fixed cell, 6 runs (22 atoms, 210 k-points, spin-polarised): from 3.4 min (2 steps) to 7.2 min (4 steps) on 16 vCPUs (Intel Xeon), summing to 31 min."]}}